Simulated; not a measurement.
{"formula": "Y3AsO7", "space_group": "Cmcm", "property": "relaxed structure and formation energy", "method": {"name": "r²SCAN", "program": "dft", "known_error": "On oxides and halides in our tests, it missed measured formation enthalpies by 0.07 eV per atom and volumes by 1% on average. Its competing phases and elements may have used any of our builds. Put on one zero, their energies agreed within 0.13 meV per atom in nine of ten, but about one magnetic run in fifty ended in another state."}, "notes": ["The hull is built from a list of measured and predicted phases of these elements, in the same method. Most of those were relaxed by a learned potential and then loosely by DFT, which in a few left the potential's cell as it was.", "In our tests the cohesive energies of 22 transition metals missed by 0.4 eV per atom on average, and a compound carries its elements' errors in proportion.", "A label such as Y1 counts that element's sites, in the structure's order.", "The formation energy is relative to hcp Y (ferromagnetic in r²SCAN, unlike the real metal; the moments lower that metal by about 40 meV per Y atom), black As (not its usual form) and O₂ molecules.", "Our list of phases has no other structure of this formula, so none was compared.", "The gap in r²SCAN is typically 20 to 30% too narrow, by our tests."], "caution": "Some of these results are doubtful; see the notes after them.", "structure": {"cell": {"a": 7.271, "b": 10.278, "c": 7.287}, "sites": [["Y", "4a", 0, 0, 0], ["Y", "8g", 0.2334, 0.2683, 0.25], ["As", "4b", 0, 0.5, 0], ["O", "4c", 0, 0.1363, 0.25], ["O", "4c", 0, 0.4428, 0.25], ["O", "4c", 0, 0.8704, 0.25], ["O", "16h", 0.183, 0.3795, 0.5289]], "relaxed_in": "r²SCAN", "before_relaxation": {"source": "a guess, made by putting other elements into another crystal's structure, and relaxing or resizing it with learned potentials", "space_group": "Cmcm", "cell": {"a": 7.26, "b": 10.283, "c": 7.303}, "sites": [["Y", "4a", 0, 0, 0], ["Y", "8g", 0.2342, 0.2673, 0.25], ["As", "4b", 0, 0.5, 0], ["O", "4c", 0, 0.1361, 0.25], ["O", "4c", 0, 0.4435, 0.25], ["O", "4c", 0, 0.8707, 0.25], ["O", "16h", 0.1833, 0.3798, 0.5284]]}}, "values": {"formation_energy_eV_per_atom": -3.157, "energy_above_hull_meV_per_atom": 33, "cohesive_energy_eV_per_atom": 6.35, "band_gap_eV": 3.5, "gap_is_direct": false, "least_direct_gap_eV": 3.75, "density_g_per_cm3": 5.53, "volume_Å3_per_atom": 12.38, "magnetic_order": "none", "dimensions_of_bonding": 3, "is_polar": false, "nearest_neighbours_Å": {"As–O": 1.83, "Y–O": 2.17}, "neighbours": {"Y1": "8 O (2 at 2.26, 2 at 2.30 and 4 at 2.63 Å) [distorted YO₈ cube]", "Y2": "7 O at 2.17 to 2.47 Å", "As": "6 O (4 at 1.83 and 2 at 1.91 Å) [AsO₆ octahedron, angles 84 to 96°]", "O1 and O3": "4 Y at 2.17 to 2.30 Å", "O2": "2 As at 1.91 Å (144° apart) and 2 Y at 2.47 Å", "O4": "1 As at 1.83 Å and 3 Y (1 at 2.30, 1 at 2.36 and 1 at 2.63 Å)"}, "shortest_distances_of_other_pairs_Å": {"Y–Y": 3.39}, "lowest_mixture_of_other_formulas": [{"formula": "YAsO4", "space_group": "I4_1/amd", "share_of_atoms": 0.545, "formation_energy_eV_per_atom": -2.621, "structure_is_from": "the Materials Project"}, {"formula": "Y2O3", "space_group": "Ia-3", "share_of_atoms": 0.455, "formation_energy_eV_per_atom": -3.871, "structure_is_from": "the Materials Project"}], "energy_above_that_mixture_meV_per_atom": 33}, "notes_on_the_results": {"notes": ["A learned potential took the relaxation's first steps, and DFT finished it. Its relaxation looked for no distortion of lower symmetry, except any that an order of spins or orbitals brings. A separate calculation of its harmonic phonons, in the same method, gave an imaginary mode. That may mean that the crystal would distort at 0 K. These values are for the structure as given.", "Through its 8 O, Y1 shares edges with 10 Y and 2 As. Through its 7 O, Y2 shares edges with 7 Y and 2 As, and corners with 1 Y and 2 As. Through its 6 O, As shares edges with 6 Y, and corners with 4 Y and 2 As (As–O–As 144°).", "The relaxed crystal is itself among the listed phases, one built by analogy with a form of Y₃SbO₇.", "No moments survive from a start with parallel spins.", "The band gap is indirect, from the zone-boundary point k = (0, 1, 0) to Γ. The least direct gap lies at Γ. Here k is in the reciprocal axes of the conventional cell."]}, "run_times": {"relaxation_and_ground_state": ["The learned potential PET-MAD, first guess at the structure, which DFT may not use (22 atoms): 15 s on 4 vCPUs (AMD EPYC).", "r²SCAN single point, 2 runs (22 atoms): 15 s (144 k-points) and 24 s (48 k-points, spin-polarised) on 4 vCPUs (AMD EPYC).", "r²SCAN relaxation (22 atoms, 48 k-points, 5 steps): 13 s on 16 vCPUs (AMD EPYC).", "r²SCAN single point with band energies (22 atoms, 48 k-points, bands at 53 k-points): 8 s on 16 vCPUs (AMD EPYC).", "r²SCAN single point with band energies (22 atoms, 48 k-points, bands at 8 k-points): 19 s on 4 vCPUs (AMD EPYC).", "Together these used 10 vCPU-minutes."]}}